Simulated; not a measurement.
{"material": "amorphous SiO₂/largely crystalline HfO₂ with an oxide layer of 75% Sn and 25% Nd", "family": "dipole layers between amorphous silica and largely crystalline hafnia", "design": {"dopant": "Sn", "codopant": "Nd", "share": 25}, "added_cations_1e14_per_cm2": {"Nd": 1.81, "Sn": 5.44}, "method": "Learned potentials made this structure. NEP89 quenched the two films, and PET-MAD relaxed them, and then, with every mass set to 25 u, melted the middle of the stack at 5000 K, held it at 3200 K for 4.5 ps, cooled it to 1400 K in 9 ps and then to 100 K, and relaxed it. r²SCAN in our DFT code at 500 eV (PAW, Γ point, dipole correction) then relaxed it for up to 12 steps, towards 0.12 eV/Å. Atoms tagged 0 stayed where the potentials put them, and those tagged 2 moved as one body. The undoped stacks' and crystalline oxides' values were calculated beforehand in our DFT code, with the same PAW files. A threshold shift is the vacuum step of a blank, which is the same stack with a layer of HfO₂, less this stack's. The learned potential is poor for open 4f shells, so it melted La in place of Nd, and only the DFT relaxation tells the two apart. There Nd is trivalent, with its 4f electrons held in the core, so their levels are left out of the gap.", "check_against_measurements": "This method missed its check: for six elements, differences between mean shifts were 0.32 V off, where 0.25 was allowed and predicting no change gives 0.44. That supports a large change's direction, and not its size. The other quantities are unchecked. No measured shift was compared for Nd. No measured shift was compared for Sn.", "limits": "There is no silicon channel, gate metal or fixed charge, and the layer was put at the interface by hand. The potentials have no explicit long-range electrostatics. PET-MAD's energies favour large dipoles more than r²SCAN's do, so it probably exaggerates differences between layers. The slab's free faces can set its gap. The melt's height is fixed by an assumed volume for each oxide, which the added thickness mostly repeats.", "note": "This is one small glass. Its step scatters from glass to glass by 0.6 to 1.2 V, depending on the layer, so only the mean of many is a prediction. A state's shares are as our DFT code divides it among the atoms, and another division would give other shares.", "caution": "Some of these results are doubtful; see the notes after them.", "zero_of_the_shifts": "The blank only adds HfO₂ to HfO₂, which should shift nothing, yet its vacuum step lies 0.26 ± 0.05 V from that of the stack with no layer, for an unknown cause. So the zero of these shifts is unsure by about that much, and those from the blank were mostly more negative than the measured ones. This layer's mean shift is negative from the blank and positive from the stack with no layer, so the calculation doesn't show which way it moves a threshold.", "threshold_shift_of_all_cells_V": {"mean": -0.174, "standard_error": 0.07, "cells": 122, "mean_from_the_stack_with_no_layer": 0.072}, "r2SCAN": {"vacuum_step_hafnia_less_silica_eV": -1.15, "slab_gap_eV": 1.24, "highest_filled_state_shares": {"O": 0.97, "Si": 0.01, "Hf": 0.02, "Sn": 0.0, "Nd": 0.01}, "lowest_empty_state_shares": {"O": 0.53, "Si": 0.03, "Hf": 0.01, "Sn": 0.43, "Nd": 0.0}, "threshold_shift_V": -0.311, "largest_force_left_eV_per_angstrom": 0.52, "dopants": {"Nd": {"effective_coordination_number": 4.61, "oxygen_bond_angstrom": 2.349, "share_of_its_oxygens_on_Si": 0.4, "share_of_its_oxygens_on_Hf": 0.7}, "Sn": {"effective_coordination_number": 4.79, "oxygen_bond_angstrom": 2.01, "share_of_its_oxygens_on_Si": 0.44, "share_of_its_oxygens_on_Hf": 0.59}}, "Si_O_Si_bridges": 40, "oxygens_on_one_Si": 16, "O_O_bonds": 0}, "structure_from_the_learned_potentials": {"cell_angstrom": [10.5, 10.5, 29.0], "elements": "O Si O O O O O O O O O O O Si Si Si O O Si Si O O O O Si Si O Si Si O Si O Si O O O O Si O Si Si O O O Si O O O O O Si O O O O O O O Si O Si O Si O O Si Si Si Si O O O Hf O O Hf Hf O O O O O O O O O O O O Hf O O O Hf O Hf O O O O O O Hf O Hf O O Hf Hf Hf O O Hf O O O Hf Hf O O O O Hf O Hf Hf O Hf O Hf O Hf O O Hf Hf O O O Hf O O O Hf O Sn Sn O O Sn O Nd Sn O O Sn Sn O O O Nd O O O O O O", "tags": "01100111000100001100110111110001100100111000001010010110000111100011001111121122222111212221111211212221112211212222112211212122112221122211121211111111111111111111111", "positions_angstrom": [[9.02, 7.674, 5.976], [9.933, 8.006, 11.224], [3.229, 7.309, 10.699], [6.569, 7.898, 8.586], [5.704, 0.952, 7.628], [6.494, 0.983, 12.453], [3.405, 2.055, 16.209], [2.598, 1.673, 9.684], [7.184, 9.766, 6.038], [5.627, 4.313, 5.41], [6.888, 3.154, 7.294], [1.405, 3.641, 11.075], [9.786, 10.264, 5.936], [10.114, 6.482, 6.314], [3.222, 9.884, 6.256], [6.782, 3.162, 5.666], [8.926, 0.906, 13.496], [9.729, 7.315, 12.664], [4.653, 4.762, 6.676], [9.652, 3.538, 5.95], [5.665, 5.752, 10.194], [9.929, 3.621, 12.829], [3.261, 10.345, 7.808], [5.879, 2.949, 9.651], [6.606, 4.496, 13.474], [2.086, 7.822, 9.709], [1.98, 9.463, 9.681], [0.154, 3.007, 14.222], [9.175, 4.836, 8.572], [6.327, 1.685, 5.176], [5.993, 0.391, 6.104], [6.98, 9.94, 10.202], [7.45, 1.51, 13.689], [0.166, 2.249, 5.809], [3.303, 5.57, 6.251], [1.172, 1.851, 13.629], [5.41, 5.811, 7.641], [2.508, 6.942, 6.668], [5.007, 9.397, 12.049], [5.312, 4.21, 10.578], [7.75, 8.797, 9.308], [2.224, 7.022, 8.26], [3.272, 8.268, 6.176], [9.987, 6.098, 7.906], [8.67, 9.215, 6.466], [1.891, 0.118, 5.635], [8.612, 7.825, 10.27], [4.352, 3.371, 7.512], [3.105, 4.396, 17.815], [10.084, 5.055, 5.504], [0.534, 0.724, 6.338], [9.616, 4.263, 10.066], [1.067, 7.062, 5.956], [3.418, 2.101, 12.123], [5.776, 4.102, 12.113], [8.748, 9.251, 8.088], [8.274, 3.358, 5.094], [9.363, 3.619, 7.534], [5.638, 2.512, 8.101], [3.722, 4.057, 10.404], [6.506, 9.968, 11.777], [9.882, 2.3, 15.52], [10.321, 3.335, 11.242], [4.597, 10.316, 5.536], [0.81, 0.624, 7.968], [6.348, 6.304, 8.841], [2.774, 2.812, 10.866], [4.394, 8.863, 13.475], [2.168, 0.381, 8.858], [7.698, 5.417, 8.836], [7.565, 9.087, 12.572], [0.701, 7.279, 10.463], [3.691, 7.788, 18.581], [6.539, 6.717, 16.658], [8.556, 0.63, 17.551], [1.95, 0.761, 23.473], [1.866, 0.02, 19.739], [7.465, 5.764, 19.378], [3.698, 7.159, 23.904], [3.698, 9.966, 23.845], [7.197, 9.968, 23.853], [7.2, 1.91, 23.903], [3.699, 4.717, 23.85], [5.478, 8.879, 18.302], [7.118, 0.926, 15.146], [3.719, 8.921, 20.288], [8.939, 4.764, 21.897], [5.558, 4.634, 14.685], [8.948, 7.485, 22.089], [8.948, 0.763, 23.475], [5.447, 10.012, 21.892], [7.398, 3.109, 13.726], [5.506, 7.78, 14.094], [5.421, 10.262, 19.753], [8.784, 3.146, 18.209], [1.949, 6.011, 23.477], [5.434, 1.003, 18.01], [0.343, 0.131, 16.666], [8.938, 10.012, 21.891], [0.918, 4.27, 14.844], [7.197, 4.719, 23.858], [5.448, 4.763, 21.896], [5.45, 0.762, 23.477], [5.098, 6.465, 19.139], [3.819, 2.368, 18.069], [1.892, 1.705, 18.467], [3.699, 1.907, 23.903], [0.2, 3.348, 22.377], [0.378, 7.559, 18.581], [1.791, 4.558, 19.484], [1.946, 4.759, 21.895], [7.207, 3.468, 20.332], [3.701, 8.597, 22.374], [1.95, 2.233, 22.086], [5.449, 7.484, 22.092], [1.946, 10.008, 21.89], [1.774, 5.156, 16.348], [6.98, 7.468, 18.419], [0.197, 9.967, 23.843], [0.2, 7.159, 23.903], [4.011, 10.116, 14.443], [10.409, 0.776, 19.486], [0.2, 8.596, 22.373], [10.351, 5.862, 19.434], [7.199, 3.353, 22.38], [8.875, 9.974, 19.656], [7.2, 7.161, 23.906], [3.7, 3.348, 22.377], [0.189, 3.479, 20.311], [9.152, 0.054, 15.485], [0.201, 1.908, 23.902], [8.948, 6.014, 23.48], [5.451, 2.235, 22.091], [7.162, 8.741, 20.256], [5.585, 4.661, 19.744], [5.45, 6.012, 23.481], [8.949, 2.236, 22.089], [0.198, 4.718, 23.848], [1.98, 9.094, 18.277], [10.499, 1.95, 17.646], [3.695, 3.735, 20.182], [1.949, 7.482, 22.088], [5.726, 3.494, 18.128], [7.198, 8.602, 22.377], [7.266, 0.769, 19.861], [8.96, 4.467, 19.76], [4.949, 6.419, 15.52], [0.209, 8.856, 20.248], [3.728, 0.912, 19.816], [2.412, 6.359, 12.342], [10.135, 1.744, 11.024], [4.216, 1.963, 14.192], [0.129, 0.486, 12.53], [3.206, 5.612, 15.067], [7.545, 5.784, 13.373], [7.154, 1.984, 18.205], [8.059, 7.623, 13.758], [8.928, 8.322, 18.345], [0.865, 6.952, 16.705], [2.958, 8.089, 13.411], [1.955, 9.201, 15.62], [8.508, 8.661, 15.334], [0.712, 3.942, 17.727], [2.194, 6.533, 19.202], [0.261, 9.815, 14.184], [10.266, 9.571, 11.258], [3.711, 7.68, 16.597]]}, "structure_after_r2SCAN": {"cell_angstrom": [10.5, 10.5, 29.0], "elements": "O Si O O O O O O O O O O O Si Si Si O O Si Si O O O O Si Si O Si Si O Si O Si O O O O Si O Si Si O O O Si O O O O O Si O O O O O O O Si O Si O Si O O Si Si Si Si O O O Hf O O Hf Hf O O O O O O O O O O O O Hf O O O Hf O Hf O O O O O O Hf O Hf O O Hf Hf Hf O O Hf O O O Hf Hf O O O O Hf O Hf Hf O Hf O Hf O Hf O O Hf Hf O O O Hf O O O Hf O Sn Sn O O Sn O Nd Sn O O Sn Sn O O O Nd O O O O O O", "tags": "01100111000100001100110111110001100100111000001010010110000111100011001111121122222111212221111211212221112211212222112211212122112221122211121211111111111111111111111", "positions_angstrom": [[9.02, 7.674, 5.976], [9.839, 8.007, 11.276], [3.221, 7.096, 10.63], [6.569, 7.898, 8.586], [5.704, 0.952, 7.628], [6.313, 1.034, 12.18], [2.993, 1.618, 15.844], [2.502, 1.637, 9.781], [7.184, 9.766, 6.038], [5.627, 4.313, 5.41], [6.888, 3.154, 7.294], [1.421, 3.786, 11.198], [9.786, 10.264, 5.936], [10.114, 6.482, 6.314], [3.222, 9.884, 6.256], [6.782, 3.162, 5.666], [8.742, 0.97, 13.182], [9.58, 7.37, 12.72], [4.653, 4.762, 6.676], [9.652, 3.538, 5.95], [5.627, 5.764, 10.172], [9.699, 3.632, 12.599], [3.261, 10.345, 7.808], [5.862, 2.963, 9.648], [6.414, 4.535, 13.329], [2.082, 7.787, 9.686], [1.984, 9.406, 9.675], [0.002, 3.129, 13.958], [9.175, 4.836, 8.572], [6.327, 1.685, 5.176], [5.993, 0.391, 6.104], [7.011, 9.946, 10.124], [7.292, 1.6, 13.36], [0.166, 2.249, 5.809], [3.303, 5.57, 6.251], [0.981, 1.921, 13.415], [5.41, 5.811, 7.641], [2.508, 6.942, 6.668], [4.755, 9.534, 11.641], [5.211, 4.229, 10.489], [7.765, 8.773, 9.282], [2.224, 7.022, 8.26], [3.272, 8.268, 6.176], [9.987, 6.098, 7.906], [8.67, 9.215, 6.466], [1.891, 0.118, 5.635], [8.613, 7.764, 10.239], [4.352, 3.371, 7.512], [2.939, 4.452, 16.967], [10.084, 5.055, 5.504], [0.534, 0.724, 6.338], [9.692, 4.351, 10.015], [1.067, 7.062, 5.956], [3.4, 2.167, 12.161], [5.52, 4.134, 12.051], [8.748, 9.251, 8.088], [8.274, 3.358, 5.094], [9.363, 3.619, 7.534], [5.638, 2.512, 8.101], [3.635, 4.044, 10.26], [6.331, 9.979, 11.602], [9.653, 2.496, 15.211], [10.335, 3.378, 11.126], [4.597, 10.316, 5.536], [0.81, 0.624, 7.968], [6.348, 6.304, 8.841], [2.742, 2.841, 10.898], [4.032, 8.958, 12.991], [2.168, 0.381, 8.858], [7.698, 5.417, 8.836], [7.219, 9.043, 12.535], [0.762, 7.221, 10.703], [3.414, 7.886, 17.966], [6.42, 7.042, 15.775], [8.313, 0.854, 17.174], [1.666, 0.887, 22.806], [1.526, 0.22, 19.167], [7.195, 5.966, 18.633], [3.415, 7.286, 23.237], [3.415, 10.093, 23.178], [6.914, 10.095, 23.186], [6.917, 2.037, 23.236], [3.416, 4.844, 23.183], [5.134, 9.015, 17.515], [6.85, 1.058, 14.802], [3.524, 8.95, 19.646], [8.656, 4.89, 21.23], [5.328, 4.57, 14.559], [8.664, 7.612, 21.422], [8.665, 0.89, 22.808], [5.164, 10.138, 21.224], [7.279, 3.193, 13.486], [4.911, 7.653, 13.4], [5.164, 10.345, 19.089], [8.494, 3.433, 17.601], [1.666, 6.138, 22.81], [5.269, 1.173, 17.455], [0.174, 0.448, 16.4], [8.655, 10.139, 21.224], [0.772, 4.437, 14.433], [6.914, 4.846, 23.191], [5.165, 4.89, 21.229], [5.167, 0.889, 22.809], [4.902, 6.608, 18.332], [3.569, 2.453, 17.539], [1.589, 2.288, 18.207], [3.415, 2.034, 23.236], [-0.084, 3.475, 21.71], [0.11, 7.722, 17.99], [1.532, 4.605, 18.867], [1.663, 4.886, 21.227], [6.936, 3.649, 19.639], [3.418, 8.724, 21.707], [1.666, 2.36, 21.418], [5.166, 7.611, 21.424], [1.663, 10.135, 21.223], [1.6, 5.501, 15.843], [6.737, 7.693, 17.699], [-0.087, 10.094, 23.175], [-0.084, 7.286, 23.236], [3.876, 10.105, 14.108], [10.14, 1.008, 19.031], [-0.084, 8.723, 21.706], [10.112, 6.131, 19.014], [6.916, 3.48, 21.713], [8.61, 10.174, 19.068], [6.917, 7.288, 23.238], [3.416, 3.475, 21.71], [-0.151, 3.635, 19.608], [8.969, 0.236, 15.236], [-0.083, 2.035, 23.235], [8.664, 6.14, 22.813], [5.168, 2.362, 21.424], [6.828, 8.883, 19.519], [5.308, 4.854, 19.094], [5.167, 6.139, 22.814], [8.666, 2.363, 21.422], [-0.086, 4.844, 23.181], [1.798, 9.258, 17.68], [10.242, 2.311, 17.288], [3.458, 3.902, 19.502], [1.666, 7.609, 21.42], [5.423, 3.643, 17.516], [6.915, 8.729, 21.71], [6.969, 0.915, 19.387], [8.699, 4.76, 19.136], [4.708, 6.439, 14.941], [-0.006, 9.07, 19.579], [3.434, 0.97, 19.12], [2.244, 6.578, 12.255], [10.252, 1.804, 10.779], [4.362, 1.865, 14.124], [-0.011, 0.555, 12.314], [2.857, 5.739, 13.91], [7.261, 5.876, 13.214], [6.907, 2.24, 17.833], [7.839, 7.656, 13.77], [8.682, 8.483, 17.791], [0.546, 7.261, 16.093], [2.446, 8.458, 12.915], [1.813, 9.664, 15.3], [8.306, 8.885, 15.183], [0.415, 4.399, 17.125], [1.96, 6.559, 18.411], [0.038, 9.94, 13.984], [10.19, 9.556, 11.128], [3.224, 7.3, 15.959]]}, "notes_on_the_results": {"known_limit": "Where our DFT code holds a lanthanide's 4f shell in the core, it uses pslibrary's PAW files with an added f projector. That projector was set by agreement with VASP, so a repeat in VASP isn't wholly independent. "}, "run_times": ["melt and quench of 2 cells with the learned potential PET-MAD, 64 runs (167 atoms): 2,183 to 5,127 s each on 4 vCPUs (AMD EPYC, Intel Xeon).", "r²SCAN relaxation in our DFT code, 128 runs (167 atoms): 126 to 1,354 s each on 16 vCPUs (AMD EPYC, Intel Xeon).", "HSE06 single point in our DFT code, 3 runs (167 atoms): 932 to 1,155 s each on 16 vCPUs (Intel Xeon)."]}